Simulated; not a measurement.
{"formula": "Sc3TiAl4", "space_group": "P4/mmm", "property": "plasma frequency and Fermi velocity", "method": {"name": "r²SCAN", "program": "The DFT code and BoltzTraP2 26.3.1", "known_error": "In our tests on 28 metals, its plasma frequencies missed the measured ones by 13% in the median and were mostly too high, most of all in the magnets Fe and FeSn, at 1.7 and 2.6 times the measured."}, "notes": ["BoltzTraP2 interpolated the bands from 2210 irreducible k-points. The sums over the Fermi surface are at 300 K, without spin–orbit coupling. The plasma frequency is Drude's, unscreened. All electrons are taken to have one mean free path λ, which isn't calculated. Correlations that make electrons heavier are left out.", "These are the figures of the magnetic order that is given, and can change much with that order.", "The remaining notes are on the crystal's structure and ground state.", "r²SCAN can give a metal moments that are too large, or that the real one lacks, and can choose the wrong order."], "caution": "The crystal's structure or ground state is in some doubt; see the notes after the results.", "values": {"plasma_frequency_eV": 2.89, "rms_fermi_velocity_1e5_m_per_s": 4.19, "resistivity_times_mean_free_path_1e-16_ohm_m2": 25.8, "lowest_plasma_frequency_eV": 2.73, "highest_plasma_frequency_eV": 2.96, "resistivity_times_mean_free_path_along_best_axis_1e-16_ohm_m2": 24.5, "resistivity_times_mean_free_path_along_worst_axis_1e-16_ohm_m2": 29.1, "spin_polarisation_of_current_percent": -9}, "structure": {"cell": {"a": 3.359, "c": 13.051}, "sites": [["Sc", "1a", 0, 0, 0], ["Sc", "2g", 0, 0, 0.2591], ["Ti", "1b", 0, 0, 0.5], ["Al", "2h", 0.5, 0.5, 0.1297], ["Al", "2h", 0.5, 0.5, 0.392]], "relaxed_in": "r²SCAN", "starting_structure": "a calculated one from the Alexandria database"}, "ground_state": {"method": "r²SCAN", "program": "dft", "energy_above_hull_meV_per_atom": 35, "magnetic_order": "ferromagnetic", "kind_of_order_is_decided_in_this_method": false}, "notes_on_the_results": {"notes": ["The plasma frequency is 2.96 eV in the ab plane and 2.73 along c, with a root mean square of 2.89.", "The resistivity times λ is 24.5 × 10⁻¹⁶ Ω m² in the ab plane and 29.1 along c, with a harmonic mean of 25.8.", "The mean plasma frequency is 1.95 eV for the majority spin and 2.13 eV for the minority spin, which add in squares. In these sums the two spins have 0.16 and 0.18 states per eV and atom, with root-mean-square velocities of 4.15 and 4.23 × 10⁵ m/s. With one relaxation time, the current's spin polarisation is 9%, in favour of the minority spin.", "The remaining notes are on the crystal's structure and ground state.", "The magnetic order is undecided, since the lowest states are too close to rank with confidence."]}, "run_times": {"this_property": ["r²SCAN single point with band energies, 10 runs (8 atoms, 576 k-points, spin-polarised): from 10 s (bands at 63 k-points) to 32 s (bands at 840 k-points) on 16 vCPUs (AMD EPYC), summing to 3.0 min.", "BoltzTraP2, band interpolation and Boltzmann transport, 5 runs (8 atoms): from 5 s (13 bands, 63 irreducible k-points) to 41 s (15 bands, 2,210 irreducible k-points) on 4 vCPUs (AMD EPYC), summing to 66 s.", "Together these used 53 vCPU-minutes."]}}